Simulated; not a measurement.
{"material": "amorphous Al₅₂Ge₄₈ oxide", "family": "silicate glasses and oxynitrides", "design": {"base": "Al", "second": "Ge", "second_percent": 48, "third": null, "third_percent": 0, "fourth": null, "fourth_percent": 0, "nitrogen": 0}, "nominal_atomic_percent": {"Al": 18.98, "Ge": 17.52, "O": 63.5}, "method": "One cell of this glass, which learned potentials quenched from the melt and DFT then relaxed. One cell's values scatter about the glass's. Springs kept the hot anions from pairing. So fast a quench leaves more disorder than a real glass has, and the composition may really crystallise or unmix. VASP then calculated the cells in r²SCAN+rVV10 at one k-point, without spin. A cell counts as relaxed if no force is over 0.15 eV/Å. A learned potential proposes how the ions follow a strain or a field, and directions in which it slides are pinned. That can leave one cell's modulus a fifth too high. The moduli are Voigt's averages, an upper bound. Neighbours are counted within 1.32 times the cation's usual distance to its three nearest anions, and their means are over the cations. The mean bond length averages each kind of bond's median. The formation energy is from the elements' crystals and molecules, whose runs had their own cutoff and k-meshes, with no correction. The electrons' responses are plain r²SCAN's. The spectrum is of independent electrons on a finer mesh, with the empty bands raised by HSE06's shift. Tauc's line is fitted where α is 30,000 to 200,000 per cm, and no gap is given where it ends well below the cells' lowest transitions. The index is at 633 nm, from ε∞ in a finite field, with that spectrum's dispersion.", "check_against_measurements": {"summary": "Against measurements on dense films and bulk glasses of oxides and oxynitrides, this method's mean error, and its root-mean-square error in a change, were: density 1% low and 5% (45 cases); Young's modulus 18% low and 21% (29 cases); index 1% high and 3% (34 cases); dielectric constant κ 3% low and 37% (76 cases); Tauc gap 13% low and 23% (31 cases, and 1 with no value). Over amorphous materials of all sorts, they were 1% high and 2% for 50 bond lengths, and 1% high and 13% for 53 coordination numbers. No formation energy or thermal conductivity was compared.", "properties": {"density": {"bar": "met", "least_change_taken_as_resolved": "12%"}, "Young's modulus": {"bar": "missed, with an error in a change of 21% (23% among films), against a bar of 11% and 64% for predicting no change", "least_change_taken_as_resolved": "26%"}, "refractive index": {"bar": "missed, with an error in a change of 4.1% among films, against a bar of 3.5% and 19% for predicting no change", "least_change_taken_as_resolved": "7%"}, "dielectric constant κ": {"bar": "missed, with an error in a change of 37% (45% among films), against a bar of 15% and 90% for predicting no change", "least_change_taken_as_resolved": "45%"}, "Tauc gap": {"bar": "missed, with an error in a change of 23%, against a bar of 9% and 39% for predicting no change", "least_change_taken_as_resolved": "26%"}, "mean bond length": {"bar": "missed, with an error in a change of 2.7% among films, against a bar of 2% and 22% for predicting no change", "least_change_taken_as_resolved": "4%"}, "mean coordination number": {"bar": "missed, with an error in a change of 13% (15% among films), against a bar of 10% and 69% for predicting no change", "least_change_taken_as_resolved": "17%"}}}, "atoms_in_the_cell": {"Al": 20, "Ge": 18, "O": 66}, "density_g_per_cm3": 3.747, "youngs_modulus_gpa": 86.898, "mean_coordination": 4.395, "mean_bond_length_angstrom": 1.793, "formation_energy_ev_per_atom": -2.403, "bulk_modulus_gpa": 64.609, "shear_modulus_gpa": 34.055, "failures": [], "structure_from_the_learned_potential": {"cubic_cell_side_angstrom": 10.89, "positions_angstrom": {"Al": [[0.733, 4.485, 4.578], [6.149, 7.11, 10.057], [4.106, 5.174, 3.646], [6.112, 4.511, 10.514], [0.285, 2.631, 1.804], [8.797, 0.617, 0.706], [3.782, 3.096, 8.72], [2.503, 10.858, 8.867], [0.334, 7.2, 10.431], [8.611, 8.29, 0.368], [9.126, 4.25, 3.774], [0.466, 1.834, 9.495], [1.619, 9.215, 1.793], [10.777, 9.693, 9.934], [2.914, 6.437, 5.783], [10.404, 5.714, 1.751], [8.794, 8.039, 8.34], [7.383, 9.1, 3.225], [2.375, 9.289, 6.59], [7.106, 6.235, 2.29]], "Ge": [[6.112, 4.6, 7.527], [0.691, 7.719, 4.027], [8.285, 10.484, 6.239], [5.848, 1.075, 1.305], [2.699, 1.219, 0.929], [2.78, 2.42, 3.914], [5.501, 9.714, 5.618], [4.41, 9.489, 0.161], [2.885, 6.694, 1.119], [9.321, 3.707, 10.393], [7.533, 2.448, 6.119], [6.121, 6.86, 5.302], [10.047, 6.277, 6.231], [9.823, 10.699, 3.279], [0.66, 4.624, 8.381], [6.122, 3.123, 3.847], [2.927, 6.138, 8.904], [1.186, 0.949, 5.31]], "O": [[7.566, 8.02, 1.75], [3.866, 9.833, 5.955], [10.319, 8.187, 9.191], [1.363, 2.113, 0.142], [8.642, 9.849, 4.598], [7.455, 3.425, 7.572], [4.446, 6.522, 4.8], [8.337, 10.447, 2.304], [6.261, 6.027, 0.642], [1.192, 10.638, 6.508], [4.586, 3.852, 7.34], [4.208, 3.381, 3.878], [2.048, 10.868, 1.916], [1.897, 7.875, 5.528], [0.73, 0.142, 9.275], [6.163, 8.206, 6.374], [10.403, 4.046, 0.914], [2.752, 0.784, 4.453], [10.682, 3.546, 3.312], [6.174, 5.62, 8.997], [7.76, 7.797, 9.767], [7.93, 3.217, 4.463], [3.582, 6.575, 7.386], [0.729, 5.486, 6.769], [5.901, 9.67, 3.94], [3.764, 6.412, 10.385], [5.26, 8.594, 9.891], [2.54, 9.233, 8.306], [10.602, 0.906, 4.4], [10.039, 4.921, 9.32], [6.571, 10.834, 6.441], [6.008, 4.839, 3.256], [9.274, 9.953, 10.834], [5.428, 10.246, 1.354], [8.796, 1.287, 6.382], [6.629, 5.396, 6.058], [2.42, 5.167, 4.632], [3.352, 10.817, 10.482], [7.193, 1.122, 0.239], [2.021, 7.85, 2.866], [10.128, 1.135, 1.857], [5.915, 2.35, 5.444], [1.203, 6.437, 9.057], [1.509, 2.817, 5.203], [4.887, 3.434, 10.024], [10.247, 7.687, 5.225], [8.68, 5.368, 2.511], [0.26, 6.043, 3.388], [7.065, 7.225, 3.885], [4.276, 1.88, 1.269], [2.891, 1.623, 8.546], [8.865, 9.563, 7.535], [2.016, 2.589, 2.36], [7.703, 3.913, 10.793], [0.067, 9.285, 3.033], [3.295, 8.459, 1.063], [2.454, 4.382, 8.829], [3.736, 5.591, 2.053], [9.688, 1.961, 10.24], [0.369, 2.92, 8.155], [8.821, 6.616, 7.346], [1.232, 6.18, 0.785], [0.886, 8.824, 0.216], [9.801, 6.986, 0.644], [6.495, 1.858, 2.728], [9.871, 4.8, 5.277]]}}, "structure_relaxed_by_dft": {"cubic_cell_side_angstrom": 10.876, "positions_angstrom": {"Al": [[0.73, 4.475, 4.593], [6.133, 7.107, 10.055], [4.112, 5.166, 3.64], [6.087, 4.508, 10.515], [0.279, 2.63, 1.803], [8.781, 0.615, 0.68], [3.788, 3.079, 8.695], [2.51, 10.845, 8.853], [0.329, 7.165, 10.415], [8.601, 8.282, 0.373], [9.112, 4.241, 3.775], [0.44, 1.828, 9.485], [1.63, 9.206, 1.78], [10.778, 9.665, 9.908], [2.914, 6.422, 5.767], [10.389, 5.7, 1.751], [8.775, 8.024, 8.333], [7.356, 9.093, 3.209], [2.367, 9.26, 6.591], [7.093, 6.228, 2.293]], "Ge": [[6.112, 4.597, 7.523], [0.686, 7.712, 4.012], [8.287, 10.468, 6.235], [5.85, 1.085, 1.297], [2.687, 1.237, 0.939], [2.782, 2.415, 3.916], [5.49, 9.722, 5.621], [4.411, 9.493, 0.153], [2.857, 6.701, 1.155], [9.294, 3.704, 10.374], [7.526, 2.432, 6.127], [6.12, 6.863, 5.301], [10.026, 6.27, 6.228], [9.804, 10.688, 3.258], [0.675, 4.619, 8.371], [6.12, 3.122, 3.851], [2.944, 6.129, 8.898], [1.184, 0.94, 5.308]], "O": [[7.542, 8.013, 1.74], [3.856, 9.835, 5.979], [10.305, 8.155, 9.177], [1.346, 2.123, 0.136], [8.627, 9.844, 4.58], [7.458, 3.421, 7.581], [4.444, 6.52, 4.79], [8.316, 10.423, 2.278], [6.245, 6.024, 0.651], [1.176, 10.6, 6.497], [4.582, 3.856, 7.32], [4.214, 3.375, 3.873], [2.008, 10.867, 1.909], [1.902, 7.867, 5.501], [0.737, 0.141, 9.264], [6.162, 8.209, 6.381], [10.377, 4.033, 0.912], [2.752, 0.768, 4.441], [10.671, 3.548, 3.31], [6.153, 5.619, 8.998], [7.749, 7.785, 9.761], [7.922, 3.205, 4.469], [3.577, 6.571, 7.368], [0.735, 5.471, 6.744], [5.882, 9.675, 3.94], [3.754, 6.427, 10.39], [5.265, 8.601, 9.863], [2.528, 9.209, 8.31], [10.595, 0.903, 4.383], [10.024, 4.918, 9.304], [6.571, 10.834, 6.453], [6.006, 4.849, 3.262], [9.274, 9.934, 10.809], [5.434, 10.236, 1.357], [8.81, 1.285, 6.381], [6.629, 5.391, 6.049], [2.42, 5.151, 4.62], [3.345, 10.824, 10.472], [7.182, 1.133, 0.208], [2.023, 7.817, 2.83], [10.102, 1.138, 1.847], [5.902, 2.335, 5.448], [1.21, 6.417, 9.042], [1.506, 2.811, 5.208], [4.881, 3.419, 10.008], [10.231, 7.685, 5.227], [8.666, 5.36, 2.512], [0.253, 6.037, 3.39], [7.062, 7.234, 3.881], [4.27, 1.884, 1.3], [2.932, 1.597, 8.481], [8.872, 9.551, 7.537], [2.01, 2.592, 2.36], [7.681, 3.918, 10.798], [0.079, 9.266, 3.026], [3.302, 8.471, 1.066], [2.47, 4.37, 8.817], [3.735, 5.578, 2.044], [9.655, 1.951, 10.219], [0.38, 2.911, 8.143], [8.79, 6.601, 7.34], [1.216, 6.146, 0.784], [0.892, 8.793, 0.209], [9.783, 6.975, 0.646], [6.518, 1.881, 2.704], [9.845, 4.794, 5.276]]}}, "run_times": ["melt and quench on the learned potential PET-MAD-S 1.6 (with VASP's single points, to correct its pressure), 6 runs (96 to 104 atoms): 2,809 to 8,123 s each on 4 vCPUs (AMD EPYC, Intel Xeon).", "r²SCAN+rVV10 relaxation in VASP, 6 runs (96 to 104 atoms): 412 to 885 s each on 16 vCPUs (AMD EPYC, Intel Xeon).", "r²SCAN response to a field in VASP, 4 runs (96 to 104 atoms): 817 to 3,990 s each on 16 vCPUs (AMD EPYC, Intel Xeon).", "r²SCAN+rVV10 force constants in VASP, 4 runs (96 to 104 atoms): 842 to 1,398 s each on 16 vCPUs (AMD EPYC, Intel Xeon).", "r²SCAN+rVV10 elastic constants in VASP, 6 runs (96 to 104 atoms): 1,386 to 1,906 s each on 16 vCPUs (AMD EPYC, Intel Xeon).", "HSE06 levels in VASP, 4 runs (96 to 104 atoms): 185 to 271 s each on 16 vCPUs (AMD EPYC, Intel Xeon).", "r²SCAN optical spectrum in VASP, 4 runs (96 to 104 atoms): 464 to 1,073 s each on 16 vCPUs (AMD EPYC, Intel Xeon)."]}